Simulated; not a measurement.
{"formula": "Os2OF8", "space_group": "C2/m", "property": "magnetic ground state among collinear orders", "method": {"name": "r²SCAN+rVV10", "program": "dft", "known_error": "On insulators without a U in our tests, it told rightly whether a magnet has a net moment or is an antiferromagnet in 124 of 135, missed measured ordered moments by 0.4 μB on average, and gave an order to 9 of 22 that really have none. Its competing phases and elements may have used any of our builds. Put on one zero, their energies agreed within 0.13 meV per atom in nine of ten, but about one magnetic run in fifty ended in another state."}, "notes": ["The moments are spins alone, and a site's is that within a sphere whose radius is about 0.4 of its atom's shortest bond. That holds only a third to three quarters of a 4d or 5d ion's spin.", "A label such as F2 counts that element's sites, in the structure's order.", "The values with spin–orbit coupling rest on a further run, with no atom moved and the spins started along c. All the others leave it out.", "Without a U, the gap in r²SCAN+rVV10 of a compound with moments on an open d shell can be several times too narrow.", "With spin–orbit coupling a gap in r²SCAN+rVV10 is usually too narrow, so it needn't be nearer the real one than the gap without.", "The magnetic orders were compared without spin–orbit coupling, which is strong on Os, and can change which is lowest."], "caution": "Some of these results are doubtful; see the notes after them.", "structure": {"cell": {"a": 5.938, "b": 8.584, "c": 6.265, "beta": 89.96}, "sites": [["Os", "4i", 0.1134, 0, 0.7335], ["O", "2a", 0, 0, 0], ["F", "4i", 0.1893, 0, 0.4193], ["F", "4i", 0.4109, 0, 0.8108], ["F", "8j", 0.1127, 0.2175, 0.7126]], "relaxed_in": "r²SCAN+rVV10", "starting_structure": "a calculated one from the Alexandria database"}, "values": {"magnetic_order": "antiferromagnetic", "kind_of_order_is_decided_in_this_method": true, "net_moment_μB_per_formula_unit": 0.0, "site_moments_μB": {"Os": [1.01, -1.01], "F2": [0.14, -0.14], "F3": [0.15, -0.15]}, "with_spin_orbit": {"sizes_of_spin_moments_μB": {"Os": 0.97}}, "without_it_on_the_same_k_points": {"sizes_of_spin_moments_μB": {"Os": 1.01}}, "list_of_orders": [{"order": "the ground state's order (spins opposed in all of the Os–Os pairs at 3.22 Å, all at 3.54 Å, all at 5.22 Å, none at 5.44 Å and all at 5.46 Å)", "energy_meV_per_magnetic_atom": -190}, {"order": "spins opposed in all of the Os–Os pairs at 3.22 Å, all at 3.54 Å, none at 5.22 Å, all at 5.44 Å and all at 5.46 Å", "energy_meV_per_magnetic_atom": -190}, {"order": "spins opposed in all of the Os–Os pairs at 3.22 Å, all at 3.54 Å, half at 5.22 Å, half at 5.44 Å and none at 5.46 Å", "energy_meV_per_magnetic_atom": -189}, {"order": "spins opposed in half of the Os–Os pairs at 3.22 Å, all at 3.54 Å, half at 5.22 Å, all at 5.44 Å and half at 5.46 Å", "energy_meV_per_magnetic_atom": -187}, {"order": "parallel spins (0.4 μB on Os)", "energy_meV_per_magnetic_atom": 0}]}, "ground_state": {"method": "r²SCAN+rVV10", "program": "dft", "energy_above_hull_meV_per_atom": 49}, "notes_on_the_results": {"notes": ["By their coarse meshes of k-points, the list's energies can be several meV off.", "Spins are opposed in all of the Os–Os pairs at 3.22 Å and in all at 3.60 Å. The spins form alternating (011) layers, 2.5 Å apart. The pairs that O bridges at over 140° are Os–O–Os at 3.60 Å (180°), all opposed.", "This is the lowest state found from 23 collinear starts. The list's distances and energies, per Os, are from rougher runs with fewer k-points, on the structure relaxed from parallel spins. With the two compared states relaxed and with the full k-points, this state lies 210 meV per Os below parallel spins. The list leaves out further states, from −187 up."]}}